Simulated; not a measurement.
{"formula": "LaMg2Cu2Ge2", "space_group": "R-3m", "property": "optical response and colour of a metal", "method": {"name": "r²SCAN", "program": "dft", "known_error": "In our tests on 21 metals, its reflectance near 633 nm missed the measured one by 4 percentage points in the median, but by 19 to 28 in copper, TiN and AuAl₂, and in an earlier test by 38 in VN."}, "notes": ["The spectrum is that of independent particles, without local fields or spin–orbit coupling. The free electrons' damping isn't calculated, but taken as 0.1 eV. The transitions between bands are smeared by 0.1 eV, and their lifetimes, which would smooth peaks and dips, are left out.", "A reflectance is a flat surface's at normal incidence, and the colour is that of its mirror reflection in daylight. They and ε are means over polarisations. The film is free-standing and has that mean ε, and the sunlight is AM1.5G. The sphere is far smaller than the wavelength, and a value for a range is a mean over photon energy. The dip is the lowest clear local minimum from 390 to 750 nm, and its place is only rough.", "r²SCAN puts the filled d bands of Cu too high, so any transitions from them begin too low, in a true metal by some tenths of an eV. r²SCAN misplaces the f levels of La, so the transitions from or to them are unreliable.", "The lowest plasmon is taken as the first energy at which ε₁ rises through zero with an ε₂ under 2, or under 5 if that zero is sharp. The strongest peak of energy loss can lie far higher. Over 8 eV ε₁ often grazes zero, so the plasmon can be many eV wide, and another zero could have counted. Its energy hasn't been tested against measurement."], "structure": {"cell": {"a": 4.275, "c": 25.09}, "sites": [["La", "3a", 0, 0, 0], ["Mg", "6c", 0, 0, 0.1359], ["Cu", "6c", 0, 0, 0.4245], ["Ge", "6c", 0, 0, 0.2522]], "relaxed_in": "r²SCAN", "starting_structure": "a calculated one from the Alexandria database"}, "values": {"unscreened_plasma_energy_of_free_electrons_eV": 3.71, "polarisation_of_plasmon_and_onset": "none, as they are those of the mean ε", "lowest_plasmon_eV": 14.07, "interband_onset_eV": null, "reflectance_percent": {"450 nm": 49, "550 nm": 39, "633 nm": 47, "650 nm": 48}, "permittivity_at_633_nm": {"ε1": 3.9, "ε2": 16}, "dip_in_reflectance": {"wavelength_nm": 550, "reflectance_percent": 39}, "interband_ε2": {"0.5 eV": 3.8, "0.75 eV": 6.4, "1 eV": 16, "1.25 eV": 17, "1.5 eV": 22, "2 eV": 15, "3 eV": 19, "5 eV": 7.9}, "colour_CIELAB": {"L*": 71, "a*": 6, "b*": -8, "C*": 10}, "sunlight_absorbed_by_an_opaque_piece_percent": 52, "daylight_through_a_10_nm_film_percent": 31, "width_of_hyperbolic_range_eV": 0.0, "absorption_of_a_small_sphere_in_water_um2_per_um3": {"400 to 700 nm": 11, "700 to 1350 nm": 4.5}, "mean_interband_ε2_from_800_to_2500_nm": 13}, "ground_state": {"method": "r²SCAN", "program": "dft", "energy_above_hull_meV_per_atom": 30, "magnetic_order": "none"}, "notes_on_the_results": {"notes": ["The free electrons' plasma energy is 3.71 eV (3.7 across c and 3.8 along c). The mean ε₁ first rises through zero at 0.70 eV, but with an ε₂ of 9.4 that is too damped to count as a plasmon. The lowest zero that is sharp, or has little loss, is the plasmon at 14.07 eV.", "Up to 8 eV, the mean ε₂ of the transitions between bands has local peaks of 23 at 1.6 eV and 20 at 2.6 eV. It is already over 1 at 0.3 eV, the lowest energy that is looked at, so no onset is given. A clear window, in which it stays under 1 just above the plasmon, is looked for only where the plasmon lies under 5 eV.", "At 633 nm, depending on the polarisation, it reflects 47% across c and 45% along c, a contrast of 3 points by the unrounded values.", "Between 0.5 and 5 eV, a small sphere of it in water absorbs with its most prominent peak at 0.68 eV, where its cross-section for each volume is 7.6 μm² per μm³ and ε is −3.8 + 7.8i for the polarisation that absorbs most. By 5 eV that cross-section has risen further, to 68. The sphere's plasmon needs ε₁ near −3.5 and a small ε₂.", "From 3.18 eV to 3.45 eV, ε₁ is negative for one polarisation and positive for another, and that is the widest of several such stretches. But to count as hyperbolic it has to be larger in size than ε₂ in both, and no such range is 0.05 eV wide. Within that stretch it comes nearest at 3.41 eV, where ε is −1.9 + 18i across c and 2.1 + 21i along c."]}, "run_times": {"this_property": ["r²SCAN single point with independent-particle optics (7 atoms, 500 k-points, 100 bands, k·p interpolation between the k-points): 68 s on 4 vCPUs (AMD EPYC)."]}}